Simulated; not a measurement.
{"material": "LaSi2", "structure_type": "ThSi2 type", "space_group": "I4_1/amd (141)", "method": "Plane-wave PAW DFT, on a perfect, fully ordered crystal. r²SCAN, PBEsol and RPBE each relaxed it at 0 K within its space group, and searched its primitive cell for a lower electronic or magnetic state. Each keeps its own lattice. The main method is r²SCAN, whose lattice and moments any further method takes, with no such search. Spin–orbit coupling is left out unless it's named. The linearised Boltzmann equation was solved with harmonic phonons and their couplings from density-functional perturbation theory. It leaves out thermal expansion, anharmonicity, defects, and scattering by other electrons or by spins. A mean resistivity is that of the mean conductivity. A mean free path is the Fermi surface's ρλ over the resistivity, unless it's weighted by the current.", "lab_check": "This method missed its lab check. At room temperature the main method differed from the measured phonon-limited resistivities of 10 compounds by a factor of 1.6 on average (7 too low). Studies of one compound can differ by 70%. It differed from 16 less certain values, most of which include defects' resistance, by a factor of 1.9 on average (15 too low).", "conventional_cell_by_method": {"r²SCAN": {"a_A": 4.3764, "c_A": 13.6957}, "PBEsol": {"a_A": 4.2625, "c_A": 13.8692}, "RPBE": {"a_A": 4.3755, "c_A": 13.9418}}, "primitive_cell_in_r²SCAN": {"vectors_A": [[-2.1882, 2.1882, 6.8479], [2.1882, -2.1882, 6.8479], [2.1882, 2.1882, -6.8479]], "fractional_sites": [["La", 0.5, 0.5, 0.0], ["La", 0.25, 0.75, 0.5], ["Si", 0.8352, 0.3352, 0.5], ["Si", 0.0852, 0.0852, 0.0], ["Si", 0.6648, 0.1648, 0.5], ["Si", 0.9148, 0.9148, 0.0]]}, "by_method": {"r²SCAN": {"resistivity_uohm_cm": {"295 K": {"along a": 22.3, "along c": 23.8, "mean": 22.8}, "373 K": {"along a": 28.8, "along c": 30.7, "mean": 29.4}, "673 K": {"along a": 52.6, "along c": 55.8, "mean": 53.6}}, "at_295_K": {"mean_free_path_nm": {"along a": 6.23, "along c": 6.39}, "current_weighted_mean_free_path_nm": {"along a": 6.95, "along c": 6.89}}, "on_the_0_K_Fermi_surface": {"electron_phonon_coupling": 0.542, "transport_coupling": {"along a": 0.539, "along c": 0.51}, "log_mean_phonon_meV": 20.0, "squared_plasma_energy_eV2": {"along a": 25.8, "along c": 22.9}}}, "PBEsol": {"resistivity_uohm_cm": {"295 K": {"along a": 20.6, "along c": 19.1, "mean": 20.1}, "373 K": {"along a": 26.8, "along c": 24.9, "mean": 26.1}, "673 K": {"along a": 49.9, "along c": 46.3, "mean": 48.7}}, "at_295_K": {"mean_free_path_nm": {"along a": 5.93, "along c": 5.96}, "current_weighted_mean_free_path_nm": {"along a": 6.56, "along c": 6.49}}, "on_the_0_K_Fermi_surface": {"electron_phonon_coupling": 0.547, "transport_coupling": {"along a": 0.535, "along c": 0.517}, "log_mean_phonon_meV": 19.6, "squared_plasma_energy_eV2": {"along a": 28.0, "along c": 29.2}}}, "RPBE": {"resistivity_uohm_cm": {"295 K": {"along a": 25.2, "along c": 24.8, "mean": 25.1}, "373 K": {"along a": 32.8, "along c": 32.3, "mean": 32.7}, "673 K": {"along a": 61.1, "along c": 59.7, "mean": 60.7}}, "at_295_K": {"mean_free_path_nm": {"along a": 5.35, "along c": 5.4}, "current_weighted_mean_free_path_nm": {"along a": 5.97, "along c": 5.91}}, "on_the_0_K_Fermi_surface": {"electron_phonon_coupling": 0.57, "transport_coupling": {"along a": 0.561, "along c": 0.54}, "log_mean_phonon_meV": 18.6, "squared_plasma_energy_eV2": {"along a": 24.4, "along c": 23.9}}}, "r²SCAN with spin–orbit coupling": {"resistivity_uohm_cm": {"295 K": {"along a": 22.4, "along c": 24.1, "mean": 23.0}, "373 K": {"along a": 29.0, "along c": 31.0, "mean": 29.7}, "673 K": {"along a": 52.8, "along c": 56.4, "mean": 54.0}}, "at_295_K": {"mean_free_path_nm": {"along a": 6.2, "along c": 6.36}, "current_weighted_mean_free_path_nm": {"along a": 6.92, "along c": 6.86}}, "on_the_0_K_Fermi_surface": {"electron_phonon_coupling": 0.544, "transport_coupling": {"along a": 0.541, "along c": 0.513}, "log_mean_phonon_meV": 19.9, "squared_plasma_energy_eV2": {"along a": 25.7, "along c": 22.8}}}}, "mean_resistivity_at_295_K": {"range_across_methods_as_percent_of_their_mean": 22.0, "over_copper's_in_the_same_functional": {"r²SCAN": 13.7, "PBEsol": 12.4, "RPBE": 13.5, "r²SCAN with spin–orbit coupling": 13.8}}, "convergence_in_r²SCAN_at_295_K": {"meshes": {"electrons": [20, 20, 20], "phonons": [4, 4, 4], "scattering": [16, 16, 16]}, "compared_with": "only a scattering mesh of half the divisions", "largest_change_of_the_resistivity_along_an_axis_percent": 0.5}, "run_times": ["r²SCAN relaxation of the crystal, with a search for lower electronic states, in the DFT code (6 atoms): 569 s on 16 vCPUs (AMD EPYC).", "PBEsol relaxation of the crystal, with a search for lower electronic states, in the DFT code (6 atoms): 179 s on 32 vCPUs (AMD EPYC).", "RPBE relaxation of the crystal, with a search for lower electronic states, in the DFT code (6 atoms): 230 s on 32 vCPUs (AMD EPYC).", "r²SCAN phonons and phonon-limited resistivity, in the DFT code, 2 runs (6 atoms): 2,150 to 2,982 s each on 32 vCPUs (AMD EPYC).", "PBEsol phonons and phonon-limited resistivity, in the DFT code, 2 runs (6 atoms): 1,183 to 1,243 s each on 32 vCPUs (AMD EPYC).", "RPBE phonons and phonon-limited resistivity, in the DFT code, 2 runs (6 atoms): 1,117 to 1,610 s each on 32 vCPUs (AMD EPYC).", "r²SCAN with spin–orbit coupling phonons and phonon-limited resistivity, in the DFT code, in which at least one calculation stopped for want of memory: 16,640 s on 32 vCPUs (AMD EPYC).", "r²SCAN with spin–orbit coupling phonons and phonon-limited resistivity, in the DFT code, 2 runs (6 atoms): 592 to 627 s each on one H200.", "phonons and phonon-limited resistivity in the DFT code, with no result as it passed its time limit: 18,004 s on 32 vCPUs (AMD EPYC)."]}